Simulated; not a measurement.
{"material": "amorphous SiO₂/largely crystalline HfO₂ with an oxide layer of 75% Ti and 25% Nb", "family": "dipole layers between amorphous silica and largely crystalline hafnia", "design": {"dopant": "Ti", "codopant": "Nb", "share": 25}, "added_cations_1e14_per_cm2": {"Nb": 1.81, "Ti": 5.44}, "method": "Learned potentials made this structure. NEP89 quenched the two films, and PET-MAD relaxed them, and then, with every mass set to 25 u, melted the middle of the stack at 5000 K, held it at 3200 K for 4.5 ps, cooled it to 1400 K in 9 ps and then to 100 K, and relaxed it. r²SCAN at 500 eV (PAW, Γ point, dipole correction) then relaxed it for up to 12 steps, towards 0.12 eV/Å. Atoms tagged 0 stayed where the potentials put them, and those tagged 2 moved as one body. The undoped stacks' and crystalline oxides' values were calculated beforehand in the DFT code, with the same PAW files. A threshold shift is the vacuum step of a blank, which is the same stack with a layer of HfO₂, less this stack's.", "check_against_measurements": "This method missed its check: for six elements, differences between mean shifts were 0.32 V off, where 0.25 was allowed and predicting no change gives 0.44. That supports a large change's direction, and not its size. The other quantities are unchecked. No measured shift was compared for Nb. Measured with Ti alone, in other stacks: about +0.25 V for 1 nm of its oxide (Maeng et al., Applied Physics Letters 96, 082905, 2010).", "limits": "There is no silicon channel, gate metal or fixed charge, and the layer was put at the interface by hand. The potentials have no explicit long-range electrostatics. PET-MAD's energies favour large dipoles more than r²SCAN's do, so it probably exaggerates differences between layers. The slab's free faces can set its gap. The melt's height is fixed by an assumed volume for each oxide, which the added thickness mostly repeats.", "note": "This is one small glass. Its step scatters from glass to glass by 0.6 to 1.2 V, depending on the layer, so only the mean of many is a prediction. A state's shares are as the DFT code divides it among the atoms, and another division would give other shares.", "zero_of_the_shifts": "The blank only adds HfO₂ to HfO₂, which should shift nothing, yet its vacuum step lies 0.26 ± 0.05 V from that of the stack with no layer, for an unknown cause. So the zero of these shifts is unsure by about that much, and those from the blank were mostly more negative than the measured ones. This layer's mean shift is negative from the blank and positive from the stack with no layer, so the calculation doesn't show which way it moves a threshold.", "threshold_shift_of_all_cells_V": {"mean": -0.107, "standard_error": 0.066, "cells": 125, "mean_from_the_stack_with_no_layer": 0.155}, "r2SCAN": {"vacuum_step_hafnia_less_silica_eV": -1.724, "slab_gap_eV": 3.394, "highest_filled_state_shares": {"O": 0.96, "Si": 0.0, "Hf": 0.04, "Ti": 0.0, "Nb": 0.0}, "lowest_empty_state_shares": {"O": 0.25, "Si": 0.0, "Hf": 0.07, "Ti": 0.54, "Nb": 0.15}, "threshold_shift_V": -0.275, "largest_force_left_eV_per_angstrom": 0.07, "dopants": {"Nb": {"effective_coordination_number": 4.64, "oxygen_bond_angstrom": 1.909, "share_of_its_oxygens_on_Si": 0.5, "share_of_its_oxygens_on_Hf": 0.4}, "Ti": {"effective_coordination_number": 4.32, "oxygen_bond_angstrom": 1.858, "share_of_its_oxygens_on_Si": 0.43, "share_of_its_oxygens_on_Hf": 0.39}}, "Si_O_Si_bridges": 40, "oxygens_on_one_Si": 16, "O_O_bonds": 0}, "HSE06_on_that_structure": {"vacuum_step_hafnia_less_silica_eV": -1.849, "slab_gap_eV": 4.525}, "structure_from_the_learned_potentials": {"cell_angstrom": [10.5, 10.5, 29.0], "elements": "O O O O Si O O Si O O O Si O O Si O O Si O O O O O O O O O O Si O Si O Si O O Si O Si O O O O Si O Si O O Si O O Si Si Si O O Si O O O O O Si Si O Si Si O Si Si Si O O O O O O O O O O O Hf Hf O Hf Hf O O O O O O O O O O O O O Hf O Hf O Hf O O O Hf O O O O Hf O O O O O Hf O Hf O Hf Hf Hf Hf Hf Hf Hf Hf O O O Hf Hf O O Hf O O O Hf O Hf O Ti O O O Nb O Ti O O Ti O O O Ti O O O O O Ti Ti O O Nb", "tags": "1011110101001111001100110100100110001000100101010101011100000001010010011121111122212121112221212222221212111222111122121121111121221222222211121111111111111111111111111", "positions_angstrom": [[4.463, 2.232, 9.341], [8.316, 8.392, 5.372], [5.226, 3.749, 11.499], [1.031, 1.884, 9.797], [10.19, 2.363, 10.568], [8.102, 6.96, 12.512], [6.318, 6.711, 5.193], [4.236, 3.588, 10.22], [1.421, 1.264, 5.447], [6.113, 0.742, 10.499], [6.534, 1.057, 5.872], [5.37, 5.598, 5.885], [3.915, 9.999, 10.066], [2.76, 3.427, 10.853], [8.806, 10.044, 11.051], [2.54, 5.371, 12.591], [9.181, 1.003, 5.513], [1.27, 0.757, 8.744], [7.651, 10.109, 12.188], [9.171, 1.104, 10.652], [0.269, 9.429, 5.648], [5.67, 9.144, 5.68], [6.117, 7.942, 13.948], [3.281, 7.534, 8.944], [2.613, 5.385, 7.488], [6.618, 5.242, 13.834], [7.86, 4.992, 8.049], [8.038, 2.604, 7.23], [4.947, 7.971, 15.085], [3.978, 0.631, 5.648], [2.709, 4.539, 6.104], [9.242, 6.087, 10.129], [2.799, 8.818, 9.909], [3.137, 3.019, 6.401], [5.168, 0.045, 7.945], [8.206, 8.943, 8.272], [1.505, 9.718, 9.377], [0.126, 0.5, 6.03], [1.202, 4.577, 5.511], [2.591, 0.856, 7.817], [0.376, 2.782, 11.995], [9.595, 8.329, 7.693], [6.825, 8.054, 5.954], [3.745, 7.171, 14.349], [2.78, 1.459, 6.316], [4.309, 4.99, 9.412], [8.992, 4.563, 5.71], [7.228, 6.765, 13.884], [10.44, 6.802, 5.719], [6.772, 1.973, 12.894], [10.389, 5.257, 6.192], [10.007, 4.394, 14.043], [3.793, 6.082, 8.328], [10.164, 9.33, 11.533], [9.533, 3.561, 9.71], [6.352, 0.583, 12.113], [3.939, 5.173, 5.216], [8.042, 10.459, 7.706], [7.034, 8.044, 7.583], [0.086, 0.824, 7.643], [4.993, 6.322, 7.285], [9.786, 8.22, 6.078], [7.77, 4.099, 6.699], [8.212, 9.11, 9.855], [9.235, 4.966, 8.918], [4.884, 0.637, 9.436], [6.305, 4.276, 6.041], [5.329, 0.082, 6.322], [8.82, 5.76, 11.672], [7.97, 1.132, 6.594], [10.423, 5.112, 7.826], [2.605, 8.111, 11.374], [4.431, 7.02, 20.097], [9.703, 3.877, 20.135], [5.671, 7.113, 23.753], [4.314, 9.402, 15.478], [2.712, 1.389, 18.446], [7.049, 3.786, 19.666], [1.946, 3.288, 16.968], [9.812, 10.451, 13.947], [8.434, 1.861, 21.991], [1.714, 8.858, 23.379], [4.3, 0.11, 22.28], [5.991, 10.1, 17.875], [9.547, 3.611, 22.28], [8.687, 3.553, 18.314], [5.712, 5.356, 21.797], [7.695, 5.553, 17.952], [10.342, 4.821, 17.844], [8.014, 7.02, 15.322], [8.113, 7.107, 23.805], [2.861, 0.109, 23.804], [3.185, 5.36, 21.992], [4.643, 5.168, 18.14], [0.42, 7.111, 23.751], [0.548, 10.048, 18.032], [5.671, 3.609, 23.755], [0.463, 8.857, 21.794], [2.861, 3.609, 23.807], [1.713, 5.359, 23.379], [8.112, 0.108, 23.803], [6.966, 8.858, 23.38], [6.692, 7.457, 19.089], [1.714, 1.857, 23.379], [7.683, 3.152, 16.581], [0.462, 5.36, 21.793], [9.396, 10.252, 20.076], [9.084, 0.141, 18.102], [8.775, 8.535, 17.748], [3.184, 1.86, 21.991], [8.436, 8.858, 21.99], [8.433, 5.36, 21.989], [3.186, 6.716, 18.305], [4.508, 3.453, 20.184], [5.658, 7.397, 16.478], [5.07, 2.153, 18.007], [8.112, 3.611, 23.807], [5.712, 1.851, 21.797], [3.404, 3.396, 18.44], [0.461, 1.85, 21.795], [5.987, 1.998, 19.818], [4.82, 0.24, 20.17], [6.964, 1.857, 23.381], [5.346, 8.898, 19.516], [0.428, 5.423, 19.706], [6.026, 5.534, 19.56], [4.021, 0.133, 17.283], [3.66, 0.54, 14.174], [4.299, 3.61, 22.283], [6.635, 1.544, 16.714], [2.861, 7.109, 23.805], [5.712, 8.857, 21.797], [10.066, 1.96, 18.038], [9.55, 0.11, 22.278], [6.964, 5.359, 23.381], [3.184, 8.859, 21.99], [0.421, 3.611, 23.749], [4.299, 7.111, 22.28], [5.672, 0.11, 23.753], [0.42, 0.109, 23.751], [0.239, 1.768, 15.619], [0.22, 8.745, 19.676], [7.632, 1.535, 18.688], [9.55, 7.11, 22.278], [8.263, 0.492, 16.15], [1.248, 1.397, 17.207], [1.092, 3.992, 14.345], [2.092, 10.289, 13.218], [7.811, 4.49, 11.528], [2.07, 3.532, 12.603], [3.225, 2.431, 13.491], [0.542, 9.421, 13.117], [2.128, 6.122, 16.69], [2.313, 4.887, 19.249], [2.552, 7.134, 12.958], [9.88, 5.244, 15.406], [3.731, 8.768, 18.248], [2.441, 0.505, 16.047], [9.287, 1.435, 14.79], [5.04, 0.048, 12.864], [1.575, 7.313, 19.294], [4.98, 1.284, 15.666], [8.996, 3.127, 13.954], [10.011, 5.267, 12.662], [0.969, 4.809, 16.299], [6.615, 3.793, 12.638], [1.005, 7.715, 13.653], [9.695, 7.081, 20.131], [7.542, 7.233, 17.151]]}, "structure_after_r2SCAN": {"cell_angstrom": [10.5, 10.5, 29.0], "elements": "O O O O Si O O Si O O O Si O O Si O O Si O O O O O O O O O O Si O Si O Si O O Si O Si O O O O Si O Si O O Si O O Si Si Si O O Si O O O O O Si Si O Si Si O Si Si Si O O O O O O O O O O O Hf Hf O Hf Hf O O O O O O O O O O O O O Hf O Hf O Hf O O O Hf O O O O Hf O O O O O Hf O Hf O Hf Hf Hf Hf Hf Hf Hf Hf O O O Hf Hf O O Hf O O O Hf O Hf O Ti O O O Nb O Ti O O Ti O O O Ti O O O O O Ti Ti O O Nb", "tags": "1011110101001111001100110100100110001000100101010101011100000001010010011121111122212121112221212222221212111222111122121121111121221222222211121111111111111111111111111", "positions_angstrom": [[4.314, 2.252, 9.348], [8.316, 8.392, 5.372], [5.144, 3.622, 11.562], [0.934, 1.825, 9.842], [10.066, 2.329, 10.548], [7.867, 7.152, 12.417], [6.318, 6.711, 5.193], [4.15, 3.601, 10.263], [1.421, 1.264, 5.447], [6.057, 0.868, 10.459], [6.534, 1.057, 5.872], [5.37, 5.598, 5.885], [3.901, 10.009, 10.039], [2.636, 3.539, 10.849], [8.6, 10.058, 11.038], [2.228, 5.535, 12.498], [9.181, 1.003, 5.513], [1.27, 0.757, 8.744], [7.407, 10.087, 12.14], [8.997, 1.112, 10.644], [0.269, 9.429, 5.648], [5.67, 9.144, 5.68], [5.756, 8.118, 13.763], [3.276, 7.532, 8.95], [2.613, 5.385, 7.488], [6.379, 5.434, 13.69], [7.86, 4.992, 8.049], [8.038, 2.604, 7.23], [4.583, 8.228, 14.903], [3.978, 0.631, 5.648], [2.709, 4.539, 6.104], [9.134, 6.204, 10.0], [2.783, 8.834, 9.874], [3.137, 3.019, 6.401], [5.168, 0.045, 7.945], [8.206, 8.943, 8.272], [1.486, 9.715, 9.349], [0.126, 0.5, 6.03], [1.202, 4.577, 5.511], [2.591, 0.856, 7.817], [0.139, 2.799, 11.996], [9.595, 8.329, 7.693], [6.825, 8.054, 5.954], [3.446, 7.252, 14.319], [2.78, 1.459, 6.316], [4.299, 4.999, 9.443], [8.992, 4.563, 5.71], [6.922, 6.981, 13.755], [10.44, 6.802, 5.719], [6.794, 1.948, 12.966], [10.389, 5.257, 6.192], [9.659, 4.641, 13.801], [3.793, 6.082, 8.328], [9.953, 9.34, 11.534], [9.472, 3.583, 9.732], [6.202, 0.682, 12.078], [3.939, 5.173, 5.216], [8.042, 10.459, 7.706], [7.034, 8.044, 7.583], [0.086, 0.824, 7.643], [4.993, 6.322, 7.285], [9.786, 8.22, 6.078], [7.77, 4.099, 6.699], [8.083, 9.092, 9.846], [9.235, 4.966, 8.918], [4.824, 0.682, 9.407], [6.305, 4.276, 6.041], [5.329, 0.082, 6.322], [8.576, 5.981, 11.509], [7.97, 1.132, 6.594], [10.423, 5.112, 7.826], [2.535, 8.196, 11.357], [3.778, 7.408, 19.843], [9.031, 4.27, 19.879], [4.965, 7.502, 23.49], [3.862, 9.643, 15.199], [2.102, 1.768, 18.158], [6.366, 4.166, 19.438], [1.317, 3.648, 16.738], [9.412, 10.598, 13.872], [7.728, 2.251, 21.728], [1.008, 9.248, 23.117], [3.594, 0.499, 22.017], [5.402, 10.498, 17.688], [8.841, 4.001, 22.017], [8.038, 3.956, 18.075], [5.006, 5.745, 21.534], [7.088, 5.924, 17.797], [9.69, 5.245, 17.593], [7.603, 7.333, 15.24], [7.407, 7.497, 23.543], [2.155, 0.498, 23.541], [2.479, 5.749, 21.729], [4.004, 5.568, 17.894], [-0.286, 7.5, 23.489], [-0.058, 10.515, 17.754], [4.965, 3.998, 23.492], [-0.243, 9.247, 21.532], [2.156, 3.998, 23.544], [1.007, 5.748, 23.116], [7.406, 0.498, 23.541], [6.26, 9.247, 23.118], [6.107, 7.846, 18.924], [1.008, 2.246, 23.117], [7.015, 3.598, 16.334], [-0.244, 5.749, 21.53], [8.749, 10.693, 19.821], [8.492, 0.634, 17.852], [8.338, 8.931, 17.685], [2.478, 2.25, 21.728], [7.73, 9.248, 21.728], [7.727, 5.749, 21.727], [2.518, 7.113, 18.094], [3.823, 3.82, 19.929], [5.271, 7.802, 16.342], [4.447, 2.567, 17.746], [7.406, 4.0, 23.544], [5.006, 2.24, 21.535], [2.777, 3.802, 18.173], [-0.245, 2.24, 21.533], [5.321, 2.383, 19.562], [4.13, 0.618, 19.89], [6.258, 2.247, 23.119], [4.724, 9.279, 19.272], [-0.229, 5.812, 19.465], [5.374, 5.923, 19.33], [3.41, 0.514, 17.079], [3.295, 0.726, 13.932], [3.593, 4.0, 22.021], [6.039, 1.957, 16.47], [2.156, 7.498, 23.542], [5.006, 9.246, 21.534], [9.454, 2.4, 17.767], [8.844, 0.499, 22.015], [6.258, 5.748, 23.119], [2.478, 9.248, 21.727], [-0.285, 4.0, 23.486], [3.593, 7.5, 22.018], [4.966, 0.5, 23.49], [-0.286, 0.499, 23.489], [-0.457, 2.106, 15.36], [-0.571, 9.092, 19.339], [7.0, 1.966, 18.425], [8.844, 7.499, 22.015], [7.649, 0.877, 15.889], [0.643, 1.72, 16.9], [0.685, 4.216, 14.216], [1.725, 10.537, 12.945], [7.525, 4.744, 11.361], [1.78, 3.702, 12.527], [2.921, 2.683, 13.478], [0.239, 9.586, 13.13], [1.533, 6.51, 16.454], [1.658, 5.276, 19.011], [2.277, 7.268, 12.913], [9.402, 5.583, 15.075], [3.134, 9.121, 17.97], [1.868, 0.794, 15.782], [8.673, 1.628, 14.423], [4.786, 0.305, 12.73], [0.87, 7.725, 19.021], [4.392, 1.57, 15.48], [8.514, 3.5, 13.648], [9.815, 5.459, 12.408], [0.391, 5.181, 16.109], [6.609, 3.905, 12.635], [0.759, 7.907, 13.65], [8.992, 7.415, 19.89], [7.075, 7.614, 17.039]]}, "run_times": ["melt and quench of 2 cells with the learned potential PET-MAD, 64 runs (169 atoms): 2,472 to 5,498 s each on 4 vCPUs (AMD EPYC, Intel Xeon).", "r²SCAN relaxation, 127 runs (169 atoms): 113 to 826 s each on 16 vCPUs (AMD EPYC, Intel Xeon).", "HSE06 single point, 4 runs (169 atoms): 507 to 950 s each on 16 vCPUs (AMD EPYC, Intel Xeon)."]}